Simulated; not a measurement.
{"material": "GaN with Zr on 12.5% of the cation sites and compensating vacancies on 4.17% of the cation sites, stress-free", "series": ["Wurtzites with 6 Zr on cation sites and 2 cation vacancies, in a cell of 48 formula units, stress-free: the host changes", "GaN with 6 X on cation sites and 2 cation vacancies, in a cell of 48 formula units, stress-free: the element X changes", "GaN with 3n Zr on cation sites and n cation vacancies, in a cell of 48 formula units, stress-free: the number n changes"], "method": "Plane-wave PAW DFT in our DFT code, with static nuclei, in a neutral periodic cell of 48 formula units, Ga40Zr6N48. Structures were searched with the learned potential PET-MAD, which also proposed the steps, and relaxed on r²SCAN+rVV10's forces at the k-point (¼, ¼, ¼). Values in r²SCAN, PBEsol and LDA are each relaxed again in that functional, on its own lattice, and HSE06's are single points on the r²SCAN+rVV10 structures. Energies, gaps and charges are taken on four k-points that include Γ, after a search for lower electronic states, which also tries spin in the main method, and in the others if the gap is narrow. A gap is between the last filled and the first empty level there, a defect's included. The smooth cutoff is centred at 570 eV, or 510 eV in HSE06. The cell's size and c/a are free, and it keeps its hexagonal shape. The cations are in one fixed quasi-random arrangement. Coordinations are Hoppe's effective ones, with their weighted bond lengths. The dopants' and vacancies' sites aren't searched again in the reversed state, so it can differ in energy. Uniform reversal is a climbing elastic band on which the columns of atoms along c are held in step. The atoms are otherwise free. A barrier is its top over the starting state. That top wasn't tested for a second unstable direction, so a lower way may lie beside it. The polarisation is half the charge that a reversal moves along c, by Berry phases. Those phases, and the images' and the reversed state's energies, are at (¼, ¼, ¼). The steepest slope is the field along c at which the band's own path would run downhill throughout. Nothing is relaxed in a field, so it only estimates the intrinsic coercive field. Real films switch by nuclei and moving walls, at lower fields. The free path holds no atoms, and its barrier depends on the cell's size. It was searched with PET-MAD, on which its way between the saddles rests. The other methods have only the saddle that is highest in the main one.", "known_errors": ["The checks against measurements give mean differences, for r²SCAN+rVV10 unless another method is named. Our marks were set beforehand. A value's is in brackets, and changes between compositions or stresses have to be within 50% of their size, with 80% going the right way.", "The polarisation, against the remanent one of AlScN, AlBN, AlYN, AlGdN, GaScN and ZnMgO films: 7% off on 15 values (mark 10%); the changes are 37% off; 6 of 6 go the right way. This met our marks.", "The steepest slope of a uniform reversal's energy against its polarisation, in stress-free cells, against alloy films' coercive fields: 4.0 times as large on 9 values (mark 50%). This missed our marks. In clamped AlScN it's 6 times. Films switch by nuclei and moving walls.", "That slope's relative changes, against those of coercive fields: the changes are 39% off; 12 of 14 go the right way. This met our marks.", "Barriers have no measured values. Other dopants weren't checked, nor the effects of vacancies.", "VASP's r²SCAN+rVV10 differs by 1% on 6 barriers (of 228 meV per formula unit on average).", "In undoped crystals, on 24 barriers (of 409 meV per formula unit on average), the differences from the RPA are 3% for r²SCAN+rVV10, 4% for r²SCAN, 8% for PBEsol, 4% for LDA and 2% for HSE06.", "The free path is searched twice, the second time harder, and the lower sound one is kept. ", "Our DFT code warns that the Berry phases' mesh is coarse, but 2×2×4 k-points changed 7 polarisations by 0.2% at most.", "Another quasi-random arrangement of the dopants changed 12 uniform barriers by 4% on average, and 19 meV per formula unit at most."], "starting_state": {"r²SCAN+rVV10": {"a_A": 3.241, "c_A": 5.162, "c_over_a": 1.593, "mean_u": 0.3878, "least_and_most_buckling_of_a_column_A": [0.07, 0.66], "volume_per_cation_site_A3": 23.48, "by_element": {"Ga": {"coordination": 4.0, "bond_A": 1.949, "bader_charge_e": 1.66}, "Zr": {"coordination": 4.0, "bond_A": 2.072, "bader_charge_e": 2.32}, "N": {"coordination": 3.8, "bond_A": 1.96, "bader_charge_e": -1.67}}}, "gap_eV": {"r²SCAN+rVV10": 1.98, "HSE06": 2.85}}, "uniform_reversal": {"by the layered hexagonal structure": {"motion": "Each buckled layer flattens, and buckles the other way.", "barrier_meV_per_formula_unit": {"r²SCAN+rVV10": 313.3, "r²SCAN": 319.5, "PBEsol": 293.3, "LDA": 304.3, "HSE06": 313.1}, "polarisation_uC_per_cm2": {"r²SCAN+rVV10": 120.5, "r²SCAN": 120.3, "PBEsol": 120.3, "LDA": 122.4}, "steepest_slope_as_a_field_there_and_back_MV_per_cm": {"r²SCAN+rVV10": [27.9, 27.8], "r²SCAN": [27.5, 28.0], "PBEsol": [26.2, 26.1], "LDA": [27.5, 27.1]}, "reversed_state's_energy_meV_per_formula_unit": {"r²SCAN+rVV10": 2.9, "r²SCAN": 2.0, "PBEsol": 2.3, "LDA": 3.4}, "r²SCAN+rVV10": {"anions'_mean_travel_against_the_cations_A": 1.189, "effective_charge_of_an_anion_over_that_travel_e": -2.97, "images": {"charge_switched_uC_per_cm2": [0.0, 6.2, 15.8, 31.8, 56.3, 86.7, 120.8, 156.4, 186.6, 210.2, 225.7, 235.1, 241.1], "energy_meV_per_formula_unit": [0.0, 13.2, 51.7, 114.6, 199.6, 279.9, 313.5, 276.8, 195.9, 114.2, 53.6, 15.8, 2.9], "largest_force_left_eV_per_A": 0.08}}, "top": {"r²SCAN+rVV10": {"a_A": 3.356, "c_A": 4.706, "c_over_a": 1.402, "mean_u": 0.5017, "least_and_most_buckling_of_a_column_A": [-0.08, 0.03], "volume_per_cation_site_A3": 22.95, "by_element": {"Ga": {"coordination": 3.6, "bond_A": 1.949, "bader_charge_e": 1.69}, "Zr": {"coordination": 4.4, "bond_A": 2.087, "bader_charge_e": 2.34}, "N": {"coordination": 3.5, "bond_A": 1.966, "bader_charge_e": -1.7}}}, "gap_eV": {"r²SCAN+rVV10": 1.95, "HSE06": 2.75}}}}, "lowest_free_path_found": {"search": "PET-MAD relaxed 10 paths, towards 1 reversed state. The one that was kept, by its r²SCAN+rVV10 top, began as the route by the layered hexagonal structure, taken by single columns. It has 17 high summits in PET-MAD, of which r²SCAN+rVV10 refined 1.", "barrier_meV_per_formula_unit": {"r²SCAN+rVV10": 86.9, "r²SCAN": 82.4, "PBEsol": 82.0, "LDA": 87.4, "HSE06": 80.3}, "r²SCAN+rVV10": {"barrier_eV_per_cell": 4.17, "barrier_over_the_lowest_uniform_one": 0.28, "columns_at_the_top": {"under a fifth of the way": 6, "on their way": 3, "over four fifths of the way": 15}}, "top": {"r²SCAN+rVV10": {"a_A": 3.243, "c_A": 5.248, "c_over_a": 1.618, "mean_u": 0.5465, "least_and_most_buckling_of_a_column_A": [-0.71, 0.71], "volume_per_cation_site_A3": 23.9, "by_element": {"Ga": {"coordination": 3.9, "bond_A": 1.944, "bader_charge_e": 1.66}, "Zr": {"coordination": 4.0, "bond_A": 2.071, "bader_charge_e": 2.33}, "N": {"coordination": 3.7, "bond_A": 1.956, "bader_charge_e": -1.68}}}, "gap_eV": {"r²SCAN+rVV10": 2.01, "HSE06": 2.88}}}, "changes": {"from": "GaN, stress-free", "the barrier to uniform reversal by the layered hexagonal structure, in meV per formula unit": {"r²SCAN+rVV10": -176.9, "r²SCAN": -175.9, "PBEsol": -174.8, "LDA": -182.7, "HSE06": -176.6, "methods_agree_on_the_sign": "yes"}, "the barrier on the lowest free path found, in meV per formula unit": {"r²SCAN+rVV10": -39.3, "r²SCAN": -37.6, "PBEsol": -36.5, "LDA": -39.2, "HSE06": -36.1, "methods_agree_on_the_sign": "yes"}, "the polarisation that reverses by the layered hexagonal structure, in μC/cm²": {"r²SCAN+rVV10": -13.7, "r²SCAN": -13.2, "PBEsol": -13.4, "LDA": -14.2, "methods_agree_on_the_sign": "yes"}}, "r²SCAN+rVV10_structure_at_the_top_by_the_layered_hexagonal_structure": {"cell_A": [[10.068, 0.0, 0.0], [0.0, 11.626, 0.0], [0.0, 0.0, 9.412]], "fractional_positions": {"Ga": "0.9978 0.0003 0.9684; 0.1663 0.2488 0.9702; 0.0022 0.1625 0.2166; 0.1646 0.4173 0.2049; 0.9955 0.9990 0.4734; 0.1632 0.2514 0.4711; 0.0008 0.1673 0.7254; 0.1664 0.4136 0.7317; 0.0001 0.5020 0.9643; 0.1658 0.7498 0.9719; 0.0006 0.6698 0.2163; 0.1637 0.9178 0.2107; 0.0001 0.5004 0.4776; 0.1558 0.7506 0.4664; 0.9960 0.6679 0.7255; 0.1611 0.9205 0.7306; 0.3381 0.9995 0.9694; 0.5043 0.2566 0.0110; 0.3297 0.1645 0.2100; 0.5082 0.2541 0.4316; 0.3359 0.1661 0.7336; 0.3394 0.5015 0.9886; 0.4994 0.7547 0.9690; 0.3253 0.6756 0.2229; 0.4967 0.9153 0.2427; 0.5072 0.9141 0.6967; 0.6623 0.9982 0.9690; 0.8313 0.2463 0.9629; 0.6694 0.1515 0.2183; 0.6748 0.0024 0.4718; 0.8357 0.2457 0.4796; 0.6654 0.1621 0.7232; 0.8361 0.4182 0.7252; 0.6599 0.5036 0.9936; 0.8281 0.7486 0.9650; 0.8371 0.9170 0.2155; 0.6735 0.4952 0.4570; 0.8371 0.7509 0.4799; 0.6682 0.6686 0.7045; 0.8337 0.9171 0.7265", "Zr": "0.3302 0.0064 0.4735; 0.5079 0.4087 0.7222; 0.3383 0.4955 0.4339; 0.3343 0.6716 0.7059; 0.8358 0.4106 0.2180; 0.6574 0.6763 0.2503", "N": "0.0011 0.0000 0.2146; 0.1641 0.2507 0.2156; 0.0018 0.1638 0.4755; 0.1581 0.4134 0.4688; 0.9974 0.0027 0.7279; 0.1681 0.2484 0.7262; 0.9994 0.1669 0.9671; 0.1679 0.4170 0.9705; 0.0068 0.5067 0.2165; 0.1612 0.7549 0.2155; 0.9973 0.6636 0.4752; 0.1538 0.9126 0.4728; 0.0021 0.4994 0.7262; 0.1555 0.7573 0.7246; 0.9974 0.6677 0.9672; 0.1682 0.9186 0.9693; 0.3275 0.9992 0.2290; 0.5028 0.2305 0.2207; 0.3345 0.1827 0.4690; 0.5153 0.4118 0.4879; 0.3312 0.9990 0.7154; 0.5016 0.2367 0.7228; 0.3345 0.1672 0.9757; 0.5010 0.4169 0.9610; 0.3223 0.5094 0.2168; 0.4819 0.7579 0.1996; 0.3158 0.6653 0.4770; 0.5084 0.9295 0.4721; 0.3285 0.4946 0.7224; 0.5112 0.7547 0.7396; 0.3299 0.6661 0.9607; 0.4985 0.9207 0.9686; 0.6676 0.9887 0.2206; 0.8335 0.2335 0.2199; 0.6710 0.1676 0.4705; 0.8396 0.4114 0.4657; 0.6703 0.9989 0.7208; 0.8328 0.2514 0.7235; 0.6661 0.1657 0.9717; 0.8325 0.4152 0.9779; 0.6689 0.5031 0.2246; 0.8416 0.7550 0.2228; 0.6781 0.6600 0.4721; 0.8353 0.9160 0.4733; 0.6804 0.5053 0.7257; 0.8332 0.7519 0.7219; 0.6652 0.6671 0.9766; 0.8319 0.9158 0.9694"}}, "run_times": ["one route's r²SCAN+rVV10 relaxations and elastic bands in our DFT code, with starts and steps from PET-MAD (94 atoms): 677 s on 8 vCPUs (AMD EPYC).", "a search for paths with PET-MAD, and its r²SCAN+rVV10 saddles in our DFT code, 2 runs (94 atoms): 1,946 to 4,581 s each on 16 vCPUs (AMD EPYC).", "r²SCAN+rVV10 single points in our DFT code, with a search for lower electronic states and Bader charges (94 atoms): 495 s on 16 vCPUs (AMD EPYC).", "the phases, bands and saddle relaxed again in r²SCAN, in our DFT code, with steps from PET-MAD (94 atoms): 849 s on 8 vCPUs (AMD EPYC).", "r²SCAN single points in our DFT code, with a search for lower electronic states (94 atoms): 266 s on 16 vCPUs (AMD EPYC).", "the phases, bands and saddle relaxed again in PBEsol, in our DFT code, with steps from PET-MAD (94 atoms): 580 s on 8 vCPUs (AMD EPYC).", "PBEsol single points in our DFT code, with a search for lower electronic states (94 atoms): 62 s on 16 vCPUs (AMD EPYC).", "the phases, bands and saddle relaxed again in LDA, in our DFT code, with steps from PET-MAD (94 atoms): 367 s on 8 vCPUs (AMD EPYC).", "LDA single points in our DFT code, with a search for lower electronic states (94 atoms): 49 s on 16 vCPUs (AMD EPYC).", "HSE06 single points in our DFT code, with a search for lower electronic states (94 atoms): 49 s on one H200.", "r²SCAN+rVV10 single points in our DFT code, with a search for lower electronic states and Berry phases (94 atoms): 325 s on 16 vCPUs (AMD EPYC).", "r²SCAN single points in our DFT code, with a search for lower electronic states and Berry phases (94 atoms): 361 s on 16 vCPUs (AMD EPYC).", "PBEsol single points in our DFT code, with a search for lower electronic states and Berry phases (94 atoms): 110 s on 16 vCPUs (AMD EPYC).", "LDA single points in our DFT code, with a search for lower electronic states and Berry phases (94 atoms): 95 s on 16 vCPUs (AMD EPYC)."]}